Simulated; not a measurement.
{"material": "amorphous SiO₂/largely crystalline HfO₂ with an oxide layer of 75% Pr and 25% Gd", "family": "dipole layers between amorphous silica and largely crystalline hafnia", "design": {"dopant": "Pr", "codopant": "Gd", "share": 25}, "added_cations_1e14_per_cm2": {"Gd": 1.81, "Pr": 5.44}, "method": "Learned potentials made this structure. NEP89 quenched the two films, and PET-MAD relaxed them, and then, with every mass set to 25 u, melted the middle of the stack at 5000 K, held it at 3200 K for 4.5 ps, cooled it to 1400 K in 9 ps and then to 100 K, and relaxed it. r²SCAN in VASP at 420 eV (PAW, Γ point, dipole correction) then relaxed it for up to 12 steps, towards 0.12 eV/Å. Atoms tagged 0 stayed where the potentials put them, and those tagged 2 moved as one body. A threshold shift is the vacuum step of a blank, which is the same stack with a layer of HfO₂, less this stack's. The learned potential is poor for open 4f shells, so it melted Y in place of Gd, and only the DFT relaxation tells the two apart. There Gd is trivalent, with its 4f electrons held in the core, so their levels are left out of the gap. The learned potential is poor for open 4f shells, so it melted La in place of Pr, and only the DFT relaxation tells the two apart. There Pr is trivalent, with its 4f electrons held in the core, so their levels are left out of the gap. Our DFT code has no PAW file of Eu, Gd or Yb with 4f in the core, so VASP calculated these cells. The undoped ones are our DFT code's.", "check_against_measurements": "This method missed its check: for six elements, differences between mean shifts were 0.32 V off, where 0.25 was allowed and predicting no change gives 0.44. That supports a large change's direction, and not its size. The other quantities are unchecked. Measured with Gd alone, in other stacks: about −0.35 V from a cap of unknown dose, though +0.11 V without the gate's silicon overlayer (Caraveo-Frescas et al., Applied Physics Letters, 2012). No measured shift was compared for Pr.", "limits": "There is no silicon channel, gate metal or fixed charge, and the layer was put at the interface by hand. The potentials have no explicit long-range electrostatics. PET-MAD's energies favour large dipoles more than r²SCAN's do, so it probably exaggerates differences between layers. The slab's free faces can set its gap. The melt's height is fixed by an assumed volume for each oxide, which the added thickness mostly repeats.", "note": "This is one small glass. Its step scatters from glass to glass by 0.6 to 1.2 V, depending on the layer, so only the mean of many is a prediction. A state's shares are of its weight inside VASP's PAW spheres, and another division would give other shares.", "caution": "Some of these results are doubtful; see the notes after them.", "zero_of_the_shifts": "The blank only adds HfO₂ to HfO₂, which should shift nothing, yet its vacuum step lies 0.26 ± 0.05 V from that of the stack with no layer, for an unknown cause. So the zero of these shifts is unsure by about that much, and those from the blank were mostly more negative than the measured ones.", "threshold_shift_of_all_cells_V": {"mean": -0.551, "standard_error": 0.065, "cells": 128, "mean_from_the_stack_with_no_layer": -0.287}, "r2SCAN": {"vacuum_step_hafnia_less_silica_eV": -1.18, "slab_gap_eV": 4.0, "highest_filled_state_shares": {"O": 0.9, "Si": 0.0, "Hf": 0.08, "Pr": 0.0, "Gd": 0.02}, "lowest_empty_state_shares": {"O": 0.21, "Si": 0.03, "Hf": 0.16, "Pr": 0.33, "Gd": 0.27}, "threshold_shift_V": -0.365, "largest_force_left_eV_per_angstrom": 0.32, "dopants": {"Gd": {"effective_coordination_number": 5.51, "oxygen_bond_angstrom": 2.29, "share_of_its_oxygens_on_Si": 0.0, "share_of_its_oxygens_on_Hf": 0.82}, "Pr": {"effective_coordination_number": 5.37, "oxygen_bond_angstrom": 2.443, "share_of_its_oxygens_on_Si": 0.46, "share_of_its_oxygens_on_Hf": 0.62}}, "Si_O_Si_bridges": 44, "oxygens_on_one_Si": 9, "O_O_bonds": 0}, "structure_from_the_learned_potentials": {"cell_angstrom": [10.5, 10.5, 30.0], "elements": "O Si Si Si O O O Si O O O O O O O Si O O Si Si O O Si O O Si O O Si O Si O Si O Si O O O Si O O O O O Si Si O O O Si O O O O Si O O Si O O O O O Si O Si O Si Si Si O O O O O Hf O Hf O O Hf Hf Hf Hf Hf O O O Hf O O O O Hf O Hf O O O O O O O O O O O O O Hf O Hf Hf O Hf Hf O O O O Hf Hf O O O Hf O O Hf O Hf Hf Hf O O O Hf O O O O Hf O O O O O Pr O O O Pr Pr O O O O Pr Gd O Pr Pr Gd O", "tags": "11101010011010101100010010001110100001111110111101101010100001010011101011112111111121212122222122121222122212212221111121112221112222112212212111111111111111111111", "positions_angstrom": [[2.213, 8.002, 12.757], [5.844, 9.018, 10.592], [2.758, 8.686, 11.362], [6.634, 8.382, 7.744], [5.637, 10.459, 11.306], [3.826, 2.789, 9.059], [9.554, 0.196, 14.617], [9.465, 2.589, 8.512], [0.504, 2.255, 8.048], [8.174, 6.869, 13.291], [1.492, 8.489, 10.328], [0.215, 10.23, 8.005], [6.848, 8.241, 11.633], [9.564, 5.928, 6.324], [4.304, 8.264, 10.717], [0.152, 10.073, 6.37], [1.428, 5.065, 13.12], [7.562, 3.353, 11.292], [8.408, 1.641, 6.075], [4.251, 2.934, 7.519], [5.741, 6.997, 7.746], [0.243, 7.958, 14.869], [5.97, 5.375, 7.667], [7.142, 5.053, 6.603], [7.044, 5.856, 11.3], [5.689, 0.572, 6.337], [8.088, 7.968, 7.201], [10.138, 7.206, 8.635], [1.696, 1.575, 11.568], [4.902, 9.098, 13.519], [6.562, 4.424, 10.673], [8.391, 1.663, 7.71], [3.683, 3.376, 10.586], [6.766, 9.087, 9.186], [2.854, 0.858, 6.383], [1.548, 0.157, 5.711], [4.211, 0.313, 5.667], [1.298, 0.787, 10.22], [0.25, 7.376, 10.129], [9.206, 2.134, 12.862], [5.098, 3.942, 11.108], [2.771, 4.106, 15.206], [2.549, 4.47, 10.775], [4.683, 4.481, 7.22], [2.733, 5.279, 14.044], [1.848, 8.118, 14.372], [3.451, 5.714, 18.863], [9.383, 2.297, 10.079], [3.076, 2.492, 6.458], [9.19, 3.107, 11.503], [0.912, 6.061, 10.653], [6.43, 4.784, 9.103], [9.362, 7.647, 11.007], [9.149, 4.119, 8.115], [8.024, 7.088, 11.678], [2.651, 0.53, 7.993], [3.142, 10.188, 11.894], [9.586, 7.378, 7.101], [9.504, 0.503, 5.676], [8.792, 3.213, 5.676], [6.974, 1.133, 5.486], [3.229, 2.123, 11.544], [6.045, 9.573, 6.831], [4.633, 10.444, 12.626], [5.433, 1.809, 7.374], [8.686, 4.574, 6.621], [1.109, 0.863, 12.928], [10.317, 1.406, 13.825], [1.028, 4.671, 11.539], [1.196, 0.878, 8.627], [9.773, 4.626, 11.661], [10.424, 8.464, 6.204], [1.584, 5.47, 17.148], [4.155, 5.368, 13.321], [1.332, 2.648, 20.871], [8.801, 7.394, 15.054], [10.23, 1.275, 22.698], [3.492, 4.302, 20.435], [4.948, 7.97, 20.903], [6.89, 2.324, 18.827], [6.678, 8.926, 20.333], [10.246, 4.049, 20.404], [10.114, 9.081, 20.345], [8.468, 6.442, 19.177], [6.73, 5.054, 24.087], [1.509, 5.242, 20.464], [4.982, 9.006, 24.451], [6.976, 7.834, 18.675], [4.982, 7.638, 22.981], [2.275, 9.467, 15.159], [3.226, 3.804, 22.501], [6.73, 6.522, 22.692], [10.234, 3.803, 22.504], [10.23, 5.053, 24.09], [3.228, 1.274, 22.696], [8.655, 1.361, 19.047], [4.977, 3.757, 24.452], [1.483, 9.003, 24.453], [1.882, 1.111, 17.172], [10.229, 6.522, 22.697], [2.843, 8.24, 18.489], [1.482, 3.756, 24.464], [1.479, 0.946, 24.514], [8.48, 0.949, 24.512], [8.65, 0.386, 17.295], [8.476, 6.201, 24.511], [6.737, 3.802, 22.504], [4.981, 0.947, 24.506], [5.27, 9.888, 19.274], [4.981, 2.388, 22.98], [6.738, 9.051, 22.498], [1.607, 1.662, 19.118], [1.48, 7.638, 22.978], [1.479, 6.199, 24.511], [8.481, 7.64, 22.979], [1.513, 6.523, 18.862], [10.239, 2.732, 18.669], [5.056, 5.985, 16.316], [3.061, 3.14, 18.729], [10.113, 5.344, 18.741], [10.23, 10.3, 24.084], [3.342, 9.051, 20.249], [1.464, 8.142, 20.753], [7.153, 5.008, 18.616], [3.232, 6.523, 22.696], [6.732, 10.303, 24.083], [10.232, 9.052, 22.497], [2.997, 0.458, 19.831], [6.747, 3.892, 20.372], [8.504, 7.792, 20.82], [1.479, 2.39, 22.987], [8.482, 2.392, 22.985], [3.229, 10.299, 24.083], [8.485, 3.757, 24.462], [0.158, 0.168, 19.254], [10.174, 7.897, 18.7], [3.229, 5.052, 24.088], [6.734, 1.274, 22.693], [8.61, 2.597, 20.815], [4.982, 6.2, 24.514], [8.484, 9.006, 24.454], [3.564, 4.796, 17.049], [3.229, 9.051, 22.496], [5.241, 5.136, 20.637], [8.265, 10.268, 20.219], [4.962, 2.626, 20.739], [8.609, 5.777, 16.106], [10.298, 3.973, 16.454], [4.804, 1.162, 13.65], [2.611, 6.744, 14.874], [5.149, 0.29, 16.658], [0.304, 10.016, 16.636], [3.214, 1.557, 15.246], [8.102, 2.913, 15.959], [0.807, 2.949, 11.578], [8.489, 5.154, 20.735], [7.24, 8.445, 15.559], [5.172, 8.512, 17.207], [4.841, 1.532, 18.588], [4.838, 3.184, 16.819], [7.317, 0.818, 15.439], [5.53, 7.032, 13.657], [6.731, 4.399, 16.652], [0.534, 2.294, 14.984]]}, "structure_after_r2SCAN": {"cell_angstrom": [10.5, 10.5, 30.0], "elements": "O Si Si Si O O O Si O O O O O O O Si O O Si Si O O Si O O Si O O Si O Si O Si O Si O O O Si O O O O O Si Si O O O Si O O O O Si O O Si O O O O O Si O Si O Si Si Si O O O O O Hf O Hf O O Hf Hf Hf Hf Hf O O O Hf O O O O Hf O Hf O O O O O O O O O O O O O Hf O Hf Hf O Hf Hf O O O O Hf Hf O O O Hf O O Hf O Hf Hf Hf O O O Hf O O O O Hf O O O O O Pr O O O Pr Pr O O O O Pr Gd O Pr Pr Gd O", "tags": "11101010011010101100010010001110100001111110111101101010100001010011101011112111111121212122222122121222122212212221111121112221112222112212212111111111111111111111", "positions_angstrom": [[2.253, 8.175, 12.604], [5.827, 9.061, 10.533], [2.758, 8.85, 11.218], [6.634, 8.382, 7.744], [5.69, 10.521, 11.185], [3.826, 2.789, 9.059], [9.59, 0.004, 14.4], [9.465, 2.589, 8.512], [0.504, 2.255, 8.048], [8.107, 7.13, 13.374], [1.457, 8.586, 10.234], [0.215, 10.23, 8.005], [6.753, 8.233, 11.591], [9.564, 5.928, 6.324], [4.276, 8.358, 10.595], [0.152, 10.073, 6.37], [1.299, 5.136, 13.042], [7.488, 3.328, 11.307], [8.408, 1.641, 6.075], [4.251, 2.934, 7.519], [5.741, 6.997, 7.746], [0.382, 8.145, 14.626], [5.97, 5.375, 7.667], [7.142, 5.053, 6.603], [7.088, 5.85, 11.387], [5.689, 0.572, 6.337], [8.088, 7.968, 7.201], [10.138, 7.206, 8.635], [1.718, 1.61, 11.55], [4.834, 9.238, 13.433], [6.544, 4.462, 10.685], [8.391, 1.663, 7.71], [3.639, 3.452, 10.546], [6.766, 9.087, 9.186], [2.854, 0.858, 6.383], [1.548, 0.157, 5.711], [4.211, 0.313, 5.667], [1.321, 0.851, 10.198], [0.216, 7.458, 10.126], [9.147, 2.052, 12.833], [5.036, 4.067, 11.045], [2.589, 4.354, 15.102], [2.404, 4.46, 10.614], [4.683, 4.481, 7.22], [2.68, 5.4, 13.818], [1.961, 8.31, 14.222], [3.708, 6.441, 18.368], [9.347, 2.272, 10.073], [3.076, 2.492, 6.458], [9.12, 3.066, 11.486], [0.862, 6.16, 10.702], [6.43, 4.784, 9.103], [9.315, 7.722, 11.007], [9.149, 4.119, 8.115], [7.998, 7.166, 11.736], [2.651, 0.53, 7.993], [3.199, 10.355, 11.722], [9.586, 7.378, 7.101], [9.504, 0.503, 5.676], [8.792, 3.213, 5.676], [6.974, 1.133, 5.486], [3.208, 2.27, 11.603], [6.045, 9.573, 6.831], [4.698, 10.564, 12.506], [5.433, 1.809, 7.374], [8.686, 4.574, 6.621], [1.09, 0.76, 12.789], [10.344, 1.286, 13.693], [0.932, 4.694, 11.451], [1.196, 0.878, 8.627], [9.704, 4.594, 11.554], [10.424, 8.464, 6.204], [1.772, 6.084, 16.786], [4.085, 5.253, 13.104], [1.6, 3.396, 20.379], [8.854, 8.262, 14.852], [10.478, 1.982, 22.172], [3.708, 5.027, 19.965], [5.191, 8.659, 20.401], [7.171, 3.074, 18.271], [6.912, 9.593, 19.793], [10.472, 4.804, 19.9], [10.313, 9.754, 19.841], [8.626, 7.109, 18.454], [6.978, 5.76, 23.561], [1.778, 5.96, 20.003], [5.229, 9.712, 23.925], [7.16, 8.562, 18.125], [5.229, 8.344, 22.455], [2.491, 9.584, 15.055], [3.474, 4.51, 21.975], [6.978, 7.228, 22.166], [10.481, 4.51, 21.978], [10.477, 5.759, 23.564], [3.476, 1.981, 22.17], [8.926, 2.067, 18.573], [5.225, 4.463, 23.926], [1.73, 9.709, 23.927], [2.362, 1.622, 16.871], [10.477, 7.229, 22.171], [3.019, 8.968, 18.007], [1.73, 4.462, 23.938], [1.727, 1.652, 23.988], [8.728, 1.656, 23.986], [8.931, 1.07, 16.878], [8.724, 6.907, 23.984], [6.985, 4.508, 21.978], [5.229, 1.654, 23.98], [5.452, 10.548, 18.782], [5.228, 3.094, 22.454], [6.985, 9.758, 21.972], [1.872, 2.352, 18.696], [1.727, 8.344, 22.452], [1.727, 6.906, 23.985], [8.728, 8.346, 22.453], [1.726, 7.233, 18.406], [10.529, 3.454, 18.145], [5.241, 6.592, 15.769], [3.307, 3.865, 18.26], [10.394, 6.142, 18.357], [10.478, 11.006, 23.558], [3.585, 9.741, 19.76], [1.678, 8.816, 20.257], [7.19, 5.745, 18.182], [3.48, 7.23, 22.17], [6.98, 11.009, 23.557], [10.48, 9.758, 21.971], [3.214, 1.159, 19.493], [6.98, 4.621, 19.885], [8.746, 8.458, 20.236], [1.727, 3.097, 22.461], [8.73, 3.098, 22.459], [3.477, 11.005, 23.557], [8.733, 4.464, 23.936], [0.403, 0.914, 18.862], [10.491, 8.73, 18.095], [3.477, 5.758, 23.562], [6.982, 1.98, 22.167], [8.868, 3.297, 20.311], [5.23, 6.906, 23.988], [8.731, 9.712, 23.928], [3.698, 5.447, 16.664], [3.477, 9.757, 21.97], [5.444, 5.823, 20.221], [8.477, 10.951, 19.691], [5.223, 3.319, 20.249], [8.68, 6.893, 16.264], [10.603, 4.365, 15.889], [5.055, 1.34, 13.394], [2.782, 6.89, 14.572], [5.414, 1.02, 16.192], [0.727, 10.498, 16.45], [3.663, 2.161, 15.015], [8.457, 3.692, 15.447], [0.769, 2.953, 11.638], [8.689, 5.833, 20.13], [7.263, 9.342, 15.249], [5.319, 9.198, 16.67], [5.076, 2.207, 18.201], [5.004, 3.814, 16.299], [7.514, 1.31, 15.086], [5.355, 7.094, 13.446], [6.951, 4.997, 16.235], [0.51, 2.16, 14.888]]}, "notes_on_the_results": {"known_limit": "Where our DFT code holds a lanthanide's 4f shell in the core, it uses pslibrary's PAW files with an added f projector. That projector was set by agreement with VASP, so a repeat in VASP isn't wholly independent. "}, "run_times": ["melt and quench of 2 cells with the learned potential PET-MAD, 64 runs (164 atoms): 1,934 to 5,823 s each on 4 vCPUs (AMD EPYC, Intel Xeon).", "r²SCAN relaxation in VASP, 128 runs (164 atoms): 898 to 4,539 s each on 16 vCPUs (AMD EPYC, Intel Xeon).", "HSE06 single point in VASP, 4 runs (164 atoms): 1,324 to 2,390 s each on 16 vCPUs (AMD EPYC, Intel Xeon)."]}